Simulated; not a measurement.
{"formula": "In6S7", "space_group": "P2_1/m", "property": "large polarons", "method": {"name": "r²SCAN, by Fröhlich's model and Feynman's solution of it, from the band masses, the Born charges and the vibrations at Γ", "program": "dft", "known_error": "In our tests on six simple semiconductors and halides, the electrons' coupling lay within 20% of the value that follows from measurements in five (listed by Devreese, arXiv:cond-mat/0004497) and was half of it in CuCl (whose measured phonon we took from memory), and holes, edges of d or f bands and compounds of Pb, Bi or Po weren't tested."}, "notes": ["Spin–orbit coupling is left out. Where the edge is made of the p, d or f levels of In, it can change a mass severalfold, and the other values change with the mass.", "Masses are in electron masses, at the polar phonons' energy from each band edge, and α is the Fröhlich coupling. The model leaves out short-range forces, which can trap a carrier whatever its α.", "Here k is in the reciprocal vectors of the cell that is given."], "caution": "Some of these results are doubtful; see the notes after them.", "values": {"electron_frohlich_coupling": null, "electron_polaron_binding_meV": null, "electron_polaron_mass_m_e": null, "hole_frohlich_coupling": null, "hole_polaron_binding_meV": null, "hole_polaron_mass_m_e": null, "mean_longitudinal_polar_phonon_meV": null}, "structure": {"cell": {"a": 9.168, "b": 3.906, "c": 17.388, "beta": 101.98}, "sites": [["In", "2e", 0.0238, 0.25, 0.1035], ["In", "2e", 0.0711, 0.25, 0.6238], ["In", "2e", 0.327, 0.25, 0.969], ["In", "2e", 0.4718, 0.25, 0.7769], ["In", "2e", 0.6442, 0.25, 0.4531], ["In", "2e", 0.8172, 0.25, 0.6875], ["S", "2e", 0.1163, 0.25, 0.8485], ["S", "2e", 0.1671, 0.25, 0.4971], ["S", "2e", 0.2381, 0.25, 0.2285], ["S", "2e", 0.5371, 0.25, 0.0894], ["S", "2e", 0.5583, 0.25, 0.5898], ["S", "2e", 0.7511, 0.25, 0.324], ["S", "2e", 0.8314, 0.25, 0.9675]], "relaxed_in": "r²SCAN", "starting_structure": "a measured one from the Crystallography Open Database"}, "ground_state": {"method": "r²SCAN", "program": "dft", "energy_above_hull_meV_per_atom": 23, "magnetic_order": "none"}, "notes_on_the_results": {"notes": ["A polar vibration is so soft that the coupling depends on small errors in the forces. The lowest polar one lies at 25 cm⁻¹, and its kinetic energy is 94% In.", "ε∞ is 8.76 and ε₀ is too large to be sure of, and 1/ε∞ − 1/ε₀, as a mean over directions, is 0.0849. The longitudinal polar modes that screen most lie between 6 and 38 meV. One mean stands for them only roughly. Of all this, only ε∞ counts as a value.", "Electrons, at the zone-boundary point k = (0, 0, 0.5): the conductivity mass is 0.42, and α uses ⟨√m⟩² = 0.45. Summed over the polar modes, α is 1.52, and with a mean phonon of 21 meV the length √(ħ/2mω) is 20.0 Å. The polaron is bound by 33.1 meV, and its mass is 0.58. With the band's anisotropy, the coupling is taken to add to the polaron's mass as α = 1.69 would in a round band. By direction and band, the masses run from about 0.30 to 0.89 or more, so one mass stands for them only roughly. None of these numbers for the electrons counts as a value, since they rest on that soft vibration.", "Holes, at the zone-boundary point k = (0, 0, 0.5): the conductivity mass is 0.46, and α uses ⟨√m⟩² = 0.48. Summed over the polar modes, α is 1.60, and with a mean phonon of 21 meV the length √(ħ/2mω) is 19.2 Å. The polaron is bound by 35.0 meV, and its mass is 0.63. None of these numbers for the holes counts as a value, since they rest on that soft vibration.", "With so narrow a calculated gap, ε∞ and a light band's mass can be far off, and the polarons' values with them.", "The remaining notes are on the crystal's structure and ground state.", "In r²SCAN, a gap as narrow as this crystal's is often half the real one, or less."]}, "run_times": {"this_property": ["r²SCAN DFPT Γ-point phonons, permittivity and Born charges with their ground state (26 atoms, 72 k-points): 2.2 h on 16 vCPUs (AMD EPYC).", "r²SCAN single point with band energies, 4 runs (26 atoms, 48 k-points): from 14 s (bands at 6 k-points) to 89 s (bands at 105 k-points) on 16 vCPUs, summing to 2.3 min.", "Together these used 36 vCPU-hours."]}}